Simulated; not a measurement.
{"formula": "FeIr2", "space_group": "I4_1/amd", "property": "relaxed structure and formation energy", "method": {"name": "r²SCAN", "program": "dft", "known_error": "On magnetic metals in our tests, it missed measured formation enthalpies by 0.08 eV per atom and volumes by 2% on average. Its competing phases and elements may have used any of our builds. Put on one zero, their energies agreed within 0.13 meV per atom in nine of ten, but about one magnetic run in fifty ended in another state."}, "notes": ["A learned potential took the relaxation's first steps, and DFT finished it. No distortion of lower symmetry was looked for, except any that an order of spins or orbitals brings, so the crystal may be unstable against one.", "The values with spin–orbit coupling rest on a further run, with no atom moved and the spins started along c. All the others leave it out.", "The hull is built from a list of measured and predicted phases of these elements, in the same method. Most of those were relaxed by a learned potential and then loosely by DFT, which in a few left the potential's cell as it was.", "In our tests the cohesive energies of 22 transition metals missed by 0.4 eV per atom on average, and a compound carries its elements' errors in proportion.", "The states at the Fermi level are averaged over about 0.1 eV.", "A label such as Ir1 counts that element's sites, in the structure's order.", "The formation energy is relative to ferromagnetic bcc Fe and fcc Ir.", "r²SCAN puts the magnetic metals Cr, Fe and Co too low in energy beside many of their compounds, so one that has been made can seem unstable, most of all where that element is among its competing phases. In our tests, the formation energies of CoSb, Co₂P, Zr₂Co, HfCo₂, FeGe, FeSi and Cr₃Si lay about 0.1 to 0.2 eV per atom above measured ones, but those of Pt's alloys with Cr or Fe (CrPt₃, FePt, FePt₃ and Fe₃Pt) lay about as far below.", "r²SCAN can give a metal moments that are too large, or that the real one lacks, and can choose the wrong order."], "structure": {"origin_choice": 2, "cell": {"a": 3.775, "c": 22.998}, "sites": [["Fe", "8e", 0, 0.25, 0.2938], ["Ir", "8e", 0, 0.25, 0.1258], ["Ir", "8e", 0, 0.25, 0.7914]], "relaxed_in": "r²SCAN", "before_relaxation": {"source": "a calculated one from the Alexandria database", "space_group": "I4_1/amd", "origin_choice": 2, "cell": {"a": 3.795, "c": 22.929}, "sites": [["Fe", "8e", 0, 0.25, 0.2916], ["Ir", "8e", 0, 0.25, 0.1259], ["Ir", "8e", 0, 0.25, 0.791]]}}, "values": {"formation_energy_eV_per_atom": -0.094, "energy_above_hull_meV_per_atom": 49, "cohesive_energy_eV_per_atom": 6.4, "band_gap_eV": 0.0, "states_at_fermi_level_per_eV_per_atom": 0.74, "unenhanced_sommerfeld_coefficient_mJ_per_K2_per_mol_of_atoms": 1.73, "density_g_per_cm3": 17.84, "volume_Å3_per_atom": 13.66, "magnetic_order": "antiferromagnetic", "kind_of_order_is_decided_in_this_method": true, "net_moment_μB_per_formula_unit": 0.0, "formation_energy_with_spin_orbit_eV_per_atom": -0.097, "band_gap_with_spin_orbit_eV": 0.0, "states_at_fermi_level_with_spin_orbit_per_eV_per_atom": 0.77, "dimensions_of_bonding": 3, "is_polar": false, "nearest_neighbours_Å": {"Fe–Ir": 2.64}, "neighbours": {"Fe": "10 Ir (2 at 2.64, 6 at 2.67 and 2 at 2.72 Å) and 2 Fe at 2.76 Å [cuboctahedron]", "Ir1": "4 Fe (2 at 2.64 and 2 at 2.67 Å) and 8 Ir (4 at 2.67, 2 at 2.68 and 2 at 2.71 Å) [cuboctahedron]", "Ir2": "6 Fe (4 at 2.67 and 2 at 2.72 Å) and 6 Ir (4 at 2.68 and 2 at 2.71 Å) [cuboctahedron]"}, "lowest_mixture_of_other_formulas": [{"formula": "FeIr", "space_group": "Pm-3m", "share_of_atoms": 0.556, "formation_energy_eV_per_atom": -0.2, "structure_is_by_analogy": true}, {"formula": "FeIr7", "space_group": "Fm-3m", "share_of_atoms": 0.444, "formation_energy_eV_per_atom": -0.071, "structure_is_from": "Alexandria"}], "energy_above_that_mixture_meV_per_atom": 49}, "notes_on_the_results": {"notes": ["Another structure of this formula, one from Alexandria in space group C2/m, lies 1 meV per atom above the crystal, which counts as a tie, and has nearly the same volume."]}, "run_times": {"relaxation_and_ground_state": ["The learned potential PET-OMat, first guess at the structure, which DFT may not use (12 atoms): 11 s on 4 vCPUs (Intel Xeon).", "r²SCAN single point, 8 runs (12 atoms): from 15 s (256 k-points, light settings) to 69 s (256 k-points, spin-polarised, light settings) on 4 vCPUs (Intel Xeon), summing to 5.9 min.", "r²SCAN single point, 7 runs (spin-polarised): from 33 s (24 atoms, 196 k-points, light settings) to 65 s (24 atoms, 128 k-points, light settings) on 16 vCPUs (Intel Xeon), summing to 4.8 min.", "r²SCAN relaxation, 4 runs (spin-polarised): from 19 s (12 atoms, 256 k-points, 5 steps) to 54 s (24 atoms, 144 k-points, 5 steps) on 16 vCPUs (Intel Xeon), summing to 2.4 min.", "r²SCAN single point with band energies (12 atoms, 675 k-points, bands at 206 k-points, spin-polarised): 65 s on 16 vCPUs (Intel Xeon).", "r²SCAN single point with density of states (12 atoms, 144 k-points, 1,152-point k-mesh for the density of states, spin-polarised): 37 s on 16 vCPUs (Intel Xeon).", "r²SCAN+SOC single point with density of states (12 atoms, 144 k-points, 1,152-point k-mesh for the density of states): 52 s on 16 vCPUs (Intel Xeon).", "Together these used 3.0 vCPU-hours."]}}